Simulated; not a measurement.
{"series": "The Rh–Te system: Hall coefficients", "what_changes": "the structure, and the share of Te where the formulas differ", "about": "These values are gathered from the members' own records, and the series may have further members that aren't given here. A pair of members is compared in the methods that have both. The methods disagree on it if two put it in opposite orders, each by more than any stated margin, and it's otherwise too close to tell if one is within that margin. Signs are counted likewise. A percentage is null where the mean size is within the margin. Agreement between methods doesn't show that they're right.", "quantities": [{"quantity": "the mean weak-field Hall coefficient at 295 K, for equal mean free paths, in 1e-10 m³/C", "methods_and_checks": ["Plane-wave PAW DFT, on perfect crystals at zero pressure, some of which may really be disordered, or stable only at another pressure or temperature. The main method is r²SCAN. Every method takes the main one's 0 K lattice. The transport is semiclassical, and the scattering isn't calculated: all states are assumed to have equal paths. The mean is a third of the Hall tensor's trace, and is negative for electrons. Our Hall coefficients missed their lab check, which was fixed beforehand for equal paths. In 15 nonmagnetic compounds at room temperature, two of them silicides and none an aluminide, the main method's differed from the measured ones by a median 59%, with one sign wrong, and 5 of 14 elements' signs were wrong too. For equal times the compounds' differed by 57%, with no sign wrong. With the phonons' own scattering they differed by 39%, with no sign wrong, in the 14 that gave a value. Most of the measurements are of films or were read off figures, and three doubtful ones were left out. Other studies of three of our worst misses, which we looked for only afterwards, differ from those used by up to tenfold and lie nearer to ours, so these figures may overstate our errors up to twofold."], "members": [{"member": "Rh3Te2 (Cmcm)", "note": "In HSE06 the program warned of a possible lower state, with a gap or unpaired spins, though true metals can get that warning too. None was searched for. The mean Hall coefficient's sign depends on the scattering: r²SCAN's for equal paths is the opposite of that for equal times, and so may be wrong. In r²SCAN its bands' parts of the mean Hall coefficient for equal paths nearly cancel, so unequal scattering could change even its sign. In r²SCAN its ρλ differs 2.3-fold between directions, so a polycrystal's Hall coefficient can lie far from this mean.", "r²SCAN": -0.715, "PBEsol": -1.06, "LAK": -0.622, "HSE06": -0.951, "r²SCAN with spin–orbit coupling": -0.341}, {"member": "RhTe (P6_3/mmc)", "note": "In HSE06 the program warned of a possible lower state, with a gap or unpaired spins, though true metals can get that warning too. None was searched for. The mean Hall coefficient's sign depends on the scattering: r²SCAN's for equal paths is the opposite of that for the phonons' own scattering in PBEsol, and so may be wrong.", "r²SCAN": -0.559, "PBEsol": -0.405, "LAK": -0.638, "HSE06": 0.038, "r²SCAN with spin–orbit coupling": -0.149}, {"member": "Rh3Te4 (C2/m)", "note": "For a field along at least one axis, the Hall coefficient's sign depends on the scattering.", "r²SCAN": 3.87, "PBEsol": 3.78, "LAK": 3.43, "HSE06": 3.17, "r²SCAN with spin–orbit coupling": 4.72}, {"member": "RhTe2 (P-3m1)", "note": "Dispersion may matter to its structure, and was left out, so any weakly bound layers or chains may lie too far apart.", "r²SCAN": 2.14, "PBEsol": 2.0, "LAK": 2.15, "HSE06": 2.48, "r²SCAN with spin–orbit coupling": 1.82}, {"member": "RhTe2 (Pa-3)", "note": "In HSE06 the program warned of a possible lower state, with a gap or unpaired spins, though true metals can get that warning too. None was searched for.", "r²SCAN": -1.81, "PBEsol": -1.89, "LAK": -1.79, "HSE06": -1.74, "r²SCAN with spin–orbit coupling": -2.17}, {"member": "Rh3Te8 (R-3)", "note": "Dispersion may matter to its structure, and was left out, so any weakly bound layers or chains may lie too far apart. In r²SCAN its ρλ differs 3.4-fold between directions, so a polycrystal's Hall coefficient can lie far from this mean.", "r²SCAN": -17.4, "PBEsol": -17.7, "LAK": -17.1, "HSE06": -15.9, "r²SCAN with spin–orbit coupling": -17.5}], "agreement": {"margin": 0.05, "all methods": {"on_each_member's_sign": {"agree": 5, "disagree": 0, "too_close_to_tell": 1}, "on_each_pair's_order": {"agree": 14, "disagree": 0, "too_close_to_tell": 1}}, "PBEsol against r²SCAN": {"on_each_member's_sign": {"agree": 6, "disagree": 0}, "on_each_pair's_order": {"agree": 15, "disagree": 0}, "mean_difference": -0.134, "mean_absolute_difference_as_percent_of_the_mean_size": 4.2, "mean_absolute_difference_in_changes_between_members_as_percent_of_their_mean_size": 2.7}, "LAK against r²SCAN": {"on_each_member's_sign": {"agree": 6, "disagree": 0}, "on_each_pair's_order": {"agree": 14, "disagree": 0, "too_close_to_tell": 1}, "mean_difference": -0.016, "mean_absolute_difference_as_percent_of_the_mean_size": 3.6, "mean_absolute_difference_in_changes_between_members_as_percent_of_their_mean_size": 3.6}, "HSE06 against r²SCAN": {"on_each_member's_sign": {"agree": 5, "disagree": 0, "too_close_to_tell": 1}, "on_each_pair's_order": {"agree": 15, "disagree": 0}, "mean_difference": 0.262, "mean_absolute_difference_as_percent_of_the_mean_size": 13.0, "mean_absolute_difference_in_changes_between_members_as_percent_of_their_mean_size": 11.6}, "r²SCAN with spin–orbit coupling against r²SCAN": {"on_each_member's_sign": {"agree": 6, "disagree": 0}, "on_each_pair's_order": {"agree": 15, "disagree": 0}, "mean_difference": 0.142, "mean_absolute_difference_as_percent_of_the_mean_size": 9.1, "mean_absolute_difference_in_changes_between_members_as_percent_of_their_mean_size": 7.4}}}, {"quantity": "the mean weak-field Hall coefficient at 295 K, for equal relaxation times, in 1e-10 m³/C", "methods_and_checks": ["Plane-wave PAW DFT, on perfect crystals at zero pressure, some of which may really be disordered, or stable only at another pressure or temperature. The main method is r²SCAN. Every method takes the main one's 0 K lattice. The transport is semiclassical, and the scattering isn't calculated: all states are assumed to have equal times. The mean is a third of the Hall tensor's trace, and is negative for electrons. Our Hall coefficients missed their lab check, which was fixed beforehand for equal paths. In 15 nonmagnetic compounds at room temperature, two of them silicides and none an aluminide, the main method's differed from the measured ones by a median 59%, with one sign wrong, and 5 of 14 elements' signs were wrong too. For equal times the compounds' differed by 57%, with no sign wrong. With the phonons' own scattering they differed by 39%, with no sign wrong, in the 14 that gave a value. Most of the measurements are of films or were read off figures, and three doubtful ones were left out. Other studies of three of our worst misses, which we looked for only afterwards, differ from those used by up to tenfold and lie nearer to ours, so these figures may overstate our errors up to twofold."], "members": [{"member": "Rh3Te2 (Cmcm)", "note": "In HSE06 the program warned of a possible lower state, with a gap or unpaired spins, though true metals can get that warning too. None was searched for. The mean Hall coefficient's sign depends on the scattering: r²SCAN's for equal paths is the opposite of that for equal times, and so may be wrong. In r²SCAN its bands' parts of the mean Hall coefficient for equal paths nearly cancel, so unequal scattering could change even its sign. In r²SCAN its ρλ differs 2.3-fold between directions, so a polycrystal's Hall coefficient can lie far from this mean.", "r²SCAN": 0.337, "PBEsol": 0.314, "LAK": 0.165, "HSE06": -0.202, "r²SCAN with spin–orbit coupling": 1.25}, {"member": "RhTe (P6_3/mmc)", "note": "In HSE06 the program warned of a possible lower state, with a gap or unpaired spins, though true metals can get that warning too. None was searched for. The mean Hall coefficient's sign depends on the scattering: r²SCAN's for equal paths is the opposite of that for the phonons' own scattering in PBEsol, and so may be wrong.", "r²SCAN": 0.027, "PBEsol": 0.067, "LAK": -0.029, "HSE06": 0.147, "r²SCAN with spin–orbit coupling": 0.199}, {"member": "Rh3Te4 (C2/m)", "note": "For a field along at least one axis, the Hall coefficient's sign depends on the scattering.", "r²SCAN": 2.0, "PBEsol": 2.32, "LAK": 1.85, "HSE06": 1.87, "r²SCAN with spin–orbit coupling": 2.19}, {"member": "RhTe2 (P-3m1)", "note": "Dispersion may matter to its structure, and was left out, so any weakly bound layers or chains may lie too far apart.", "r²SCAN": 0.538, "PBEsol": 0.569, "LAK": 0.722, "HSE06": 0.925, "r²SCAN with spin–orbit coupling": 0.116}, {"member": "RhTe2 (Pa-3)", "note": "In HSE06 the program warned of a possible lower state, with a gap or unpaired spins, though true metals can get that warning too. None was searched for.", "r²SCAN": -3.07, "PBEsol": -2.91, "LAK": -3.19, "HSE06": -3.01, "r²SCAN with spin–orbit coupling": -3.65}, {"member": "Rh3Te8 (R-3)", "note": "Dispersion may matter to its structure, and was left out, so any weakly bound layers or chains may lie too far apart. In r²SCAN its ρλ differs 3.4-fold between directions, so a polycrystal's Hall coefficient can lie far from this mean.", "r²SCAN": -13.2, "PBEsol": -13.4, "LAK": -12.9, "HSE06": -10.9, "r²SCAN with spin–orbit coupling": -13.7}], "agreement": {"margin": 0.05, "all methods": {"on_each_member's_sign": {"agree": 4, "disagree": 1, "too_close_to_tell": 1}, "on_each_pair's_order": {"agree": 12, "disagree": 3}}, "PBEsol against r²SCAN": {"on_each_member's_sign": {"agree": 5, "disagree": 0, "too_close_to_tell": 1}, "on_each_pair's_order": {"agree": 15, "disagree": 0}, "mean_difference": 0.0547, "mean_absolute_difference_as_percent_of_the_mean_size": 4.0, "mean_absolute_difference_in_changes_between_members_as_percent_of_their_mean_size": 3.6}, "LAK against r²SCAN": {"on_each_member's_sign": {"agree": 5, "disagree": 0, "too_close_to_tell": 1}, "on_each_pair's_order": {"agree": 15, "disagree": 0}, "mean_difference": -0.00233, "mean_absolute_difference_as_percent_of_the_mean_size": 5.1, "mean_absolute_difference_in_changes_between_members_as_percent_of_their_mean_size": 3.9}, "HSE06 against r²SCAN": {"on_each_member's_sign": {"agree": 4, "disagree": 1, "too_close_to_tell": 1}, "on_each_pair's_order": {"agree": 14, "disagree": 1}, "mean_difference": 0.366, "mean_absolute_difference_as_percent_of_the_mean_size": 18.4, "mean_absolute_difference_in_changes_between_members_as_percent_of_their_mean_size": 18.1}, "r²SCAN with spin–orbit coupling against r²SCAN": {"on_each_member's_sign": {"agree": 5, "disagree": 0, "too_close_to_tell": 1}, "on_each_pair's_order": {"agree": 13, "disagree": 2}, "mean_difference": -0.0378, "mean_absolute_difference_as_percent_of_the_mean_size": 14.5, "mean_absolute_difference_in_changes_between_members_as_percent_of_their_mean_size": 11.6}}}, {"quantity": "the transverse magnetoresistance at 295 K, in 10 T and for a path of 10 nm, in %", "methods_and_checks": ["Plane-wave PAW DFT, on perfect crystals at zero pressure, some of which may really be disordered, or stable only at another pressure or temperature. The main method is r²SCAN. Every method takes the main one's 0 K lattice. The transport is semiclassical, and the scattering isn't calculated: all states are assumed to have equal paths. It's a mean over three axes at right angles, and has no lab check."], "members": [{"member": "Rh3Te2 (Cmcm)", "note": "In HSE06 the program warned of a possible lower state, with a gap or unpaired spins, though true metals can get that warning too. None was searched for.", "r²SCAN": 2.9, "PBEsol": 2.8, "LAK": 3.0, "HSE06": 3.0, "r²SCAN with spin–orbit coupling": 3.2}, {"member": "RhTe (P6_3/mmc)", "note": "In HSE06 the program warned of a possible lower state, with a gap or unpaired spins, though true metals can get that warning too. None was searched for.", "r²SCAN": 1.6, "PBEsol": 1.7, "LAK": 1.5, "HSE06": 1.5, "r²SCAN with spin–orbit coupling": 1.6}, {"member": "Rh3Te4 (C2/m)", "r²SCAN": 1.7, "PBEsol": 2.3, "LAK": 1.5, "HSE06": 1.3, "r²SCAN with spin–orbit coupling": 1.3}, {"member": "RhTe2 (P-3m1)", "note": "Dispersion may matter to its structure, and was left out, so any weakly bound layers or chains may lie too far apart.", "r²SCAN": 0.78, "PBEsol": 0.79, "LAK": 0.74, "HSE06": 0.58, "r²SCAN with spin–orbit coupling": 0.51}, {"member": "RhTe2 (Pa-3)", "note": "In HSE06 the program warned of a possible lower state, with a gap or unpaired spins, though true metals can get that warning too. None was searched for.", "r²SCAN": 1.5, "PBEsol": 1.6, "LAK": 1.3, "HSE06": 1.2, "r²SCAN with spin–orbit coupling": 2.3}, {"member": "Rh3Te8 (R-3)", "note": "Dispersion may matter to its structure, and was left out, so any weakly bound layers or chains may lie too far apart.", "r²SCAN": 0.52, "PBEsol": 0.65, "LAK": 0.5, "HSE06": 0.6, "r²SCAN with spin–orbit coupling": 0.51}], "agreement": {"margin": 0.01, "all methods": {"on_each_member's_sign": {"agree": 6, "disagree": 0}, "on_each_pair's_order": {"agree": 11, "disagree": 4}}, "PBEsol against r²SCAN": {"on_each_member's_sign": {"agree": 6, "disagree": 0}, "on_each_pair's_order": {"agree": 15, "disagree": 0}, "mean_difference": 0.14, "mean_absolute_difference_as_percent_of_the_mean_size": 11.6, "mean_absolute_difference_in_changes_between_members_as_percent_of_their_mean_size": 26.2}, "LAK against r²SCAN": {"on_each_member's_sign": {"agree": 6, "disagree": 0}, "on_each_pair's_order": {"agree": 14, "disagree": 0, "too_close_to_tell": 1}, "mean_difference": -0.0767, "mean_absolute_difference_as_percent_of_the_mean_size": 7.3, "mean_absolute_difference_in_changes_between_members_as_percent_of_their_mean_size": 14.2}, "HSE06 against r²SCAN": {"on_each_member's_sign": {"agree": 6, "disagree": 0}, "on_each_pair's_order": {"agree": 13, "disagree": 2}, "mean_difference": -0.137, "mean_absolute_difference_as_percent_of_the_mean_size": 13.1, "mean_absolute_difference_in_changes_between_members_as_percent_of_their_mean_size": 25.3}, "r²SCAN with spin–orbit coupling against r²SCAN": {"on_each_member's_sign": {"agree": 6, "disagree": 0}, "on_each_pair's_order": {"agree": 11, "disagree": 3, "too_close_to_tell": 1}, "mean_difference": 0.07, "mean_absolute_difference_as_percent_of_the_mean_size": 19.8, "mean_absolute_difference_in_changes_between_members_as_percent_of_their_mean_size": 52.3}}}, {"quantity": "the mean weak-field Hall coefficient at 295 K, for the phonons' own scattering, in 1e-10 m³/C", "methods_and_checks": ["Plane-wave PAW DFT, on perfect crystals at zero pressure, some of which may really be disordered, or stable only at another pressure or temperature. The main method is r²SCAN. The linearised Boltzmann equation was solved at 295 K, at each functional's own 0 K lattice and without spin–orbit coupling, with harmonic phonons and their couplings from density-functional perturbation theory. It leaves out thermal expansion, anharmonicity, defects and all other scattering. The mean is a third of the Hall tensor's trace, and is negative for electrons. Our Hall coefficients missed their lab check, which was fixed beforehand for equal paths. In 15 nonmagnetic compounds at room temperature, two of them silicides and none an aluminide, the main method's differed from the measured ones by a median 59%, with one sign wrong, and 5 of 14 elements' signs were wrong too. For equal times the compounds' differed by 57%, with no sign wrong. With the phonons' own scattering they differed by 39%, with no sign wrong, in the 14 that gave a value. Most of the measurements are of films or were read off figures, and three doubtful ones were left out. Other studies of three of our worst misses, which we looked for only afterwards, differ from those used by up to tenfold and lie nearer to ours, so these figures may overstate our errors up to twofold."], "members": [{"member": "RhTe (P6_3/mmc)", "note": "In HSE06 the program warned of a possible lower state, with a gap or unpaired spins, though true metals can get that warning too. None was searched for.", "r²SCAN": 0.03, "PBEsol": 0.197, "RPBE": -0.049}, {"member": "RhTe2 (P-3m1)", "note": "Dispersion may matter to its structure, and was left out, so any weakly bound layers or chains may lie too far apart. In PBEsol the program puts the Hall tensor's numerical error at over 5%.", "r²SCAN": 0.733, "PBEsol": 0.318, "RPBE": 0.684}], "agreement": {"margin": 0.05, "all methods": {"on_each_member's_sign": {"agree": 1, "disagree": 0, "too_close_to_tell": 1}, "on_each_pair's_order": {"agree": 1, "disagree": 0}}, "PBEsol against r²SCAN": {"on_each_member's_sign": {"agree": 1, "disagree": 0, "too_close_to_tell": 1}, "on_each_pair's_order": {"agree": 1, "disagree": 0}, "mean_difference": -0.124, "mean_absolute_difference_as_percent_of_the_mean_size": 76.3, "mean_absolute_difference_in_changes_between_members_as_percent_of_their_mean_size": 82.8}, "RPBE against r²SCAN": {"on_each_member's_sign": {"agree": 1, "disagree": 0, "too_close_to_tell": 1}, "on_each_pair's_order": {"agree": 1, "disagree": 0}, "mean_difference": -0.064, "mean_absolute_difference_as_percent_of_the_mean_size": 16.8, "mean_absolute_difference_in_changes_between_members_as_percent_of_their_mean_size": 4.3}}}]}